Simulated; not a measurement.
{"formula": "BaMgSbH", "space_group": "P3m1", "property": "spin–orbit splittings at the band edges", "method": {"name": "r²SCAN with spin–orbit coupling", "program": "dft", "known_error": "In our tests on 11 semiconductors with no atom heavier than tellurium, r²SCAN's split-off energies were typically 5% under the measured ones (in Carrier and Wei, arXiv:cond-mat/0403409), while its gaps are usually too narrow, and its spin splittings have had only one test against measurement (Sakano et al., arXiv:1205.3005)."}, "notes": ["The bands, and so the gap, were made self-consistent with spin–orbit coupling, with no atom moved.", "Coordinates of k are in the reciprocal axes of the conventional cell.", "The remaining notes are on the crystal's structure and ground state.", "The gap in r²SCAN+rVV10 is typically 20 to 30% too narrow, by our tests."], "values": {"r²SCAN_gap_without_the_coupling_eV": 2.05, "r²SCAN_gap_with_the_coupling_eV": 1.97, "valence_top_at": "A", "conduction_bottom_at": "near k = (0.45, 0, 0.21)", "valence_split_off_energy_eV": 0.51, "valence_spin_splitting_meV": 0, "valence_spin_splitting_coefficient_α_eV_Å": 0.14, "conduction_spin_splitting_meV": 16}, "structure": {"cell": {"a": 4.75, "c": 5.181}, "sites": [["Ba", "1a", 0, 0, 0], ["Mg", "1b", "1/3", "2/3", 0.4429], ["Sb", "1c", "2/3", "1/3", 0.5404], ["H", "1b", "1/3", "2/3", 0.0746]], "relaxed_in": "r²SCAN+rVV10", "starting_structure": "a calculated one, made by putting other elements into a structure from the Materials Project or the Crystallography Open Database and relaxing it with the learned potential PET-OMat"}, "ground_state": {"method": "r²SCAN+rVV10", "program": "dft", "energy_above_hull_meV_per_atom": 0, "magnetic_order": "none"}, "notes_on_the_results": {"notes": ["Without the coupling, the valence edge at A has three levels within 254 meV. With it, the second pair of levels there lies 153 meV lower than the first, and the third 621 meV lower. That fits one threefold level which the crystal field has split, with a split-off energy of 511 meV, though the levels' orbitals weren't examined.", "Without the coupling, the conduction edge isn't a threefold level that lies clear of the other bands, so it gets no split-off energy.", "Spins at the valence edge: the band's two branches lie within 1 meV of each other. Near A they part by 2αk, with a linear coefficient α of 0.14 eV Å across [0 0 1] and next to nothing along it. The spins circle round the point at right angles to k, in Rashba's pattern. Their component along any one axis makes up at most 50% of their squared length, with each direction of k weighted by its splitting squared. Rashba's pattern makes up 100% of the spins' squared length, with the same weights.", "Spins at the conduction edge: the band's two branches lie 16 meV apart. The edge is a valley away from the k-points at which time reversal makes them meet, so it has no linear coefficient. Of such points the band comes nearest to the edge at Γ, 73 meV higher, near which its branches part by 2αk, with α of 0.19 eV Å across [0 0 1] and next to nothing along it."]}, "run_times": {"this_property": ["r²SCAN single point, 2 runs (4 atoms): 5 s (5×5×5 k-mesh) and 7 s (448 k-points) on 4 vCPUs (Intel Xeon).", "r²SCAN single point with band energies, 3 runs (4 atoms, 5×5×5 k-mesh): from 5 s (bands at 12 k-points) to 9 s (bands at 88 k-points) on 4 vCPUs (Intel Xeon), summing to 20 s.", "r²SCAN+SOC single point with band energies (4 atoms, 5×5×5 k-mesh, with a search for the band edges over many further k-points): 4 s on 16 vCPUs (AMD EPYC).", "Together these used 3.2 vCPU-minutes."]}}